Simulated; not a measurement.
{"formula": "Ca4SnAs", "space_group": "P4/mmm", "property": "electric field gradients and quadrupole couplings", "method": {"name": "r²SCAN", "program": "dft", "known_error": "In our tests on 74 crystals, 83 quadrupole couplings of various elements lay typically 10% from the measured ones, and within 25% four times in five, though small ones can be far off."}, "notes": ["The gradients are for atoms at rest. Vzz is the tensor's principal value of largest size. A coupling is the size of eQVzz/h, for the isotope's tabulated quadrupole moment Q (Stone, IAEA, INDC(NDS)-0833, 2021).", "Spin–orbit coupling is left out, which can move the gradients at and beside Sn. In our tests it moved some heavy elements' by next to nothing, and Bi's in Bi₂Se₃ by over half."], "caution": "Some of these results are doubtful; see the notes after them.", "structure": {"cell": {"a": 5.134, "c": 7.252}, "sites": [["Ca", "4i", 0, 0.5, 0.2596], ["Sn", "1a", 0, 0, 0], ["As", "1d", 0.5, 0.5, 0.5]], "relaxed_in": "r²SCAN", "starting_structure": "a calculated one from the Alexandria database"}, "values": {"sites": {"Ca": {"Vzz_1e21_V_per_m2": -1.1, "asymmetry": 0.68, "isotope": "43Ca", "quadrupole_coupling_size_MHz": 1.09, "highest_NQR_line_MHz": 0.222}, "Sn": {"Vzz_1e21_V_per_m2": 2.24, "asymmetry": 0.0}, "As": {"Vzz_1e21_V_per_m2": -1.05, "asymmetry": 0.0, "Vzz_axis": "along c", "isotope": "75As", "quadrupole_coupling_size_MHz": 7.86, "highest_NQR_line_MHz": 3.93}}}, "ground_state": {"method": "r²SCAN", "program": "dft", "energy_above_hull_meV_per_atom": 54, "magnetic_order": "none"}, "notes_on_the_results": {"notes": ["By Löwdin's projections, As's p orbital along the axis of Vzz holds 1.46 electrons, and the two across it 1.45 each on average. These counts move charge from anions to cations, so they compare only between sites with like neighbours, and to about 0.03 electron. In our tests an imbalance of under 0.2 electron followed the gradient poorly.", "At Ca and Sn, a coarser mesh of k-points may change the gradient by up to a quarter, or by 0.04 × 10²¹ V/m² where it is small."]}, "run_times": {"this_property": ["r²SCAN single point with electric field gradients (6 atoms, 2,048 k-points): 12 s on 16 vCPUs (AMD EPYC).", "r²SCAN single point with electric field gradients (6 atoms, 972 k-points): 20 s on 4 vCPUs (AMD EPYC).", "r²SCAN single point (6 atoms, 490 k-points): 19 s on 4 vCPUs (AMD EPYC).", "Together these used 5.8 vCPU-minutes."]}}